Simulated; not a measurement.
{"material": "monolayer BiOCl on TaS₂", "family": "contacts to monolayer semiconductors", "design": {"channel": "BiOCl", "contact": "TaS2", "face": null}, "system": "monolayer BiOCl on TaS₂", "channel": "BiOCl", "contact": "TaS₂", "contact_structure": "2H", "contact_face": "(0001)", "method": "One unstrained sheet on a slab of the contact, relaxed in r²SCAN+rVV10 by our DFT code, with 0.1 eV of Gaussian smearing, from a structure that the learned potential PET-MAD had chosen and relaxed. The Fermi level and the electrostatic potential are from r²SCAN+rVV10 single points in our DFT code. The work of separation is from r²SCAN+rVV10 single points on the whole and its two parts, in our DFT code. The free sheet's HSE06 band edges, from our DFT code, with spin–orbit shifts from HSE06 runs with and without the coupling in our DFT code, are placed by the electrostatic potential at the sheet's innermost atoms. The values are the cells' weighted mean. The check against measurements used spin–orbit shifts from r²SCAN+rVV10 in VASP, and wasn't repeated with the shifts that are used here.", "check_against_measurements": {"summary": "Against published spectra of 18 monolayers on clean conductors (such as those of Bruix et al.), hole barriers were 0.20 eV off (root mean square, and 0.64 at worst), and the change from one channel to another 0.13 eV off, while three monolayer transistors' electron barriers (Xing et al. and Liu et al.) were 0.16 to 0.63 eV under the calculated ones. The change from one contact to another is much less sure: in those spectra it was 0.23 eV off, no better than predicting no change (0.20), and in devices, mostly of thicker flakes that were calculated as one sheet, it was 0.34 eV off against 0.42, a gain that rests on one laboratory's series, with only 5 of 14 large calculated changes measured at half their size or more. One more measured contact gave no result, as its relaxation didn't settle. A later comparison, with one spectrum each of MoSSe, WSSe, PtTe₂, phosphorene, arsenene and PbI₂ (such as that of Sakano et al.), was worse: their hole barriers were 0.38 eV off (0.73 for phosphorene), and a change of channel 0.41 eV, against 0.73 for predicting none. Beyond those, only the dichalcogenides of Mo and W, PtSe₂, InSe and GaSe were compared. The other properties, the metallic compounds and most of the other contacts weren't.", "properties": {"electron barrier": {"bar": "missed, with an error of 0.23 eV in a change of contact in spectra, against 0.20 for predicting no change, though it met the bar in devices and, over all the spectra, for a change of channel", "least_change_taken_as_resolved": "0.45 eV"}, "hole barrier": {"bar": "missed, with an error of 0.23 eV in a change of contact in spectra, against 0.20 for predicting no change, though it met the bar in devices and, over all the spectra, for a change of channel", "least_change_taken_as_resolved": "0.45 eV"}}, "failed": {"a barrier's change between two contacts, against spectra": "an error in a change of 0.23 eV, against a bar of 0.40 and 0.20 for predicting no change, though it beat that against devices"}}, "limits": "This is an ideal, clean and static contact to an undoped sheet, unlike a metal that is evaporated straight onto one. The free sheet's edges are moved rigidly, which leaves out the contact's screening of the gap and the mixing of their states. Barriers read from transistors can be far lower. Only pure Fe, Co and Ni have spin, and no charge density wave is looked for, though a contact's free top layer can relax into one. The sheet can shift one thin slab's work function by up to about 0.3 eV.", "definitions": "The electron barrier is the sheet's conduction edge less the Fermi level, and the hole barrier the Fermi level less its valence edge. The spacing is between the two facing planes of atoms. The work of separation parts the two without letting either relax.", "free_sheet": {"structure": "matlockite type", "lattice_A": [3.851, 3.851], "ionisation_energy_eV": 8.152, "electron_affinity_eV": 4.731}, "values": {"electron_barrier_eV": 1.264, "hole_barrier_eV": 2.158, "work_function_of_slab_underside_eV": 6.078, "vacuum_level_change_on_adding_sheet_eV": -0.054, "rigid_work_of_separation_J_per_m2": 0.23, "spacing_between_outer_planes_A": 3.229}, "cells": [{"contact_thickness": "2 layers", "contact_strains": [0.0411, -0.0423], "area_A2": 133.5, "weight": 1, "values": {"electron_barrier_eV": 1.264, "hole_barrier_eV": 2.158, "work_function_of_slab_underside_eV": 6.078, "vacuum_level_change_on_adding_sheet_eV": -0.054, "rigid_work_of_separation_J_per_m2": 0.23, "spacing_between_outer_planes_A": 3.229}, "largest_force_eV_per_A": 0.038, "structure_from_learned_potential": {"cell_A": [[-11.554, 0.0, 0.0], [-3.851, -11.554, 0.0], [0.0, 0.0, 31.963]], "symbols": ["Bi", "Cl", "Bi", "O", "O", "Cl", "Bi", "Cl", "Bi", "O", "O", "Cl", "Bi", "Cl", "Bi", "O", "O", "Cl", "Bi", "Cl", "Bi", "O", "O", "Cl", "Bi", "Cl", "Bi", "O", "O", "Cl", "Bi", "Cl", "Bi", "O", "O", "Cl", "Bi", "Cl", "Bi", "O", "O", "Cl", "Bi", "Cl", "Bi", "O", "O", "Cl", "Bi", "Cl", "Bi", "O", "O", "Cl", "S", "S", "S", "S", "S", "S", "S", "S", "S", "S", "S", "S", "S", "S", "Ta", "Ta", "Ta", "Ta", "Ta", "Ta", "Ta", "Ta", "Ta", "Ta", "Ta", "Ta", "Ta", "Ta", "S", "S", "S", "S", "S", "S", "S", "S", "S", "S", "S", "S", "S", "S", "S", "S", "S", "S", "S", "S", "S", "S", "S", "S", "S", "S", "S", "S", "Ta", "Ta", "Ta", "Ta", "Ta", "Ta", "Ta", "Ta", "Ta", "Ta", "Ta", "Ta", "Ta", "Ta", "S", "S", "S", "S", "S", "S", "S", "S", "S", "S", "S", "S", "S", "S"], "positions_A": [[-24.521, -18.312, 23.561], [-22.598, -16.384, 24.961], [-22.609, -16.388, 21.029], [-24.524, -16.384, 22.293], [-22.602, -18.31, 22.285], [-24.526, -18.301, 19.609], [-24.529, -14.452, 23.561], [-22.598, -12.531, 24.96], [-22.605, -12.534, 21.032], [-24.526, -12.534, 22.288], [-22.601, -14.457, 22.291], [-24.528, -14.484, 19.616], [-20.673, -18.311, 23.548], [-18.749, -16.381, 24.963], [-18.751, -16.386, 21.009], [-20.673, -16.382, 22.289], [-18.748, -18.308, 22.287], [-20.646, -18.306, 19.625], [-20.67, -14.46, 23.554], [-18.749, -12.529, 24.96], [-18.753, -12.542, 21.005], [-20.674, -12.53, 22.287], [-18.749, -14.453, 22.286], [-20.648, -14.436, 19.629], [-20.668, -10.609, 23.553], [-18.748, -8.681, 24.96], [-18.755, -8.69, 21.006], [-20.673, -8.678, 22.285], [-18.749, -10.601, 22.28], [-20.663, -10.574, 19.62], [-16.826, -18.305, 23.557], [-14.896, -16.382, 24.962], [-14.895, -16.38, 21.031], [-16.824, -16.382, 22.291], [-14.895, -18.308, 22.294], [-16.848, -18.313, 19.636], [-16.823, -14.453, 23.55], [-14.896, -12.531, 24.962], [-14.899, -12.524, 21.007], [-16.823, -12.531, 22.281], [-14.895, -14.457, 22.288], [-16.84, -14.454, 19.623], [-16.822, -10.604, 23.543], [-14.896, -8.682, 24.962], [-14.899, -8.673, 21.007], [-16.822, -8.68, 22.281], [-14.897, -10.608, 22.283], [-16.815, -10.606, 19.615], [-12.976, -10.601, 23.554], [-11.044, -8.681, 24.961], [-11.045, -8.677, 21.032], [-12.972, -8.679, 22.292], [-11.045, -10.604, 22.29], [-12.988, -10.634, 19.637], [-0.021, -0.079, 16.431], [-3.077, -1.719, 16.442], [-3.345, -5.022, 16.44], [-3.61, -8.324, 16.44], [-5.834, -0.072, 16.38], [-6.116, -3.37, 16.385], [-6.394, -6.66, 16.396], [-6.663, -9.959, 16.432], [-8.83, -1.706, 16.365], [-9.119, -5.014, 16.366], [-9.402, -8.319, 16.372], [-11.845, -3.378, 16.389], [-12.115, -6.667, 16.368], [-12.394, -9.959, 16.364], [-1.96, -0.095, 14.899], [-4.986, -1.757, 14.854], [-5.26, -5.053, 14.858], [-5.536, -8.352, 14.879], [-7.74, -0.096, 14.807], [-8.019, -3.399, 14.814], [-8.294, -6.704, 14.822], [-8.565, -10.009, 14.842], [-10.766, -1.749, 14.84], [-11.039, -5.05, 14.809], [-11.314, -8.351, 14.802], [-2.238, -3.399, 14.883], [-2.514, -6.701, 14.874], [-14.345, -10.003, 14.865], [-0.052, -0.06, 13.312], [-3.051, -1.715, 13.326], [-3.332, -5.018, 13.32], [-3.617, -8.318, 13.32], [-5.802, -0.077, 13.276], [-6.077, -3.375, 13.284], [-6.35, -6.678, 13.296], [-6.625, -9.978, 13.319], [-8.852, -1.721, 13.26], [-9.114, -5.025, 13.257], [-9.382, -8.333, 13.264], [-11.885, -3.361, 13.283], [-12.164, -6.669, 13.267], [-12.438, -9.973, 13.262], [-1.1, -1.651, 10.115], [-4.127, -3.301, 10.115], [-4.402, -6.602, 10.115], [-4.677, -9.904, 10.115], [-6.878, -1.651, 10.115], [-7.153, -4.952, 10.115], [-7.428, -8.253, 10.115], [-7.703, -11.554, 10.115], [-9.904, -3.301, 10.115], [-10.179, -6.602, 10.115], [-10.454, -9.904, 10.115], [-12.93, -4.952, 10.115], [-13.205, -8.253, 10.115], [-13.48, -11.554, 10.115], [-1.926, 0.0, 8.562], [-4.952, -1.651, 8.562], [-5.227, -4.952, 8.562], [-5.502, -8.253, 8.562], [-7.703, 0.0, 8.562], [-7.978, -3.301, 8.562], [-8.253, -6.602, 8.562], [-8.528, -9.904, 8.562], [-10.729, -1.651, 8.562], [-11.004, -4.952, 8.562], [-11.279, -8.253, 8.562], [-2.201, -3.301, 8.562], [-2.476, -6.602, 8.562], [-14.306, -9.904, 8.562], [-1.1, -1.651, 7.0], [-4.127, -3.301, 7.0], [-4.402, -6.602, 7.0], [-4.677, -9.904, 7.0], [-6.878, -1.651, 7.0], [-7.153, -4.952, 7.0], [-7.428, -8.253, 7.0], [-7.703, -11.554, 7.0], [-9.904, -3.301, 7.0], [-10.179, -6.602, 7.0], [-10.454, -9.904, 7.0], [-12.93, -4.952, 7.0], [-13.205, -8.253, 7.0], [-13.48, -11.554, 7.0]]}, "structure_after_dft": {"cell_A": [[-11.554, 0.0, 0.0], [-3.851, -11.554, 0.0], [0.0, 0.0, 31.963]], "symbols": ["Bi", "Cl", "Bi", "O", "O", "Cl", "Bi", "Cl", "Bi", "O", "O", "Cl", "Bi", "Cl", "Bi", "O", "O", "Cl", "Bi", "Cl", "Bi", "O", "O", "Cl", "Bi", "Cl", "Bi", "O", "O", "Cl", "Bi", "Cl", "Bi", "O", "O", "Cl", "Bi", "Cl", "Bi", "O", "O", "Cl", "Bi", "Cl", "Bi", "O", "O", "Cl", "Bi", "Cl", "Bi", "O", "O", "Cl", "S", "S", "S", "S", "S", "S", "S", "S", "S", "S", "S", "S", "S", "S", "Ta", "Ta", "Ta", "Ta", "Ta", "Ta", "Ta", "Ta", "Ta", "Ta", "Ta", "Ta", "Ta", "Ta", "S", "S", "S", "S", "S", "S", "S", "S", "S", "S", "S", "S", "S", "S", "S", "S", "S", "S", "S", "S", "S", "S", "S", "S", "S", "S", "S", "S", "Ta", "Ta", "Ta", "Ta", "Ta", "Ta", "Ta", "Ta", "Ta", "Ta", "Ta", "Ta", "Ta", "Ta", "S", "S", "S", "S", "S", "S", "S", "S", "S", "S", "S", "S", "S", "S"], "positions_A": [[-24.528, -18.309, 23.48], [-22.604, -16.382, 24.866], [-22.604, -16.386, 20.949], [-24.526, -16.385, 22.21], [-22.602, -18.308, 22.211], [-24.529, -18.309, 19.562], [-24.528, -14.456, 23.48], [-22.602, -12.532, 24.865], [-22.602, -12.531, 20.951], [-24.525, -12.535, 22.213], [-22.602, -14.458, 22.209], [-24.539, -14.484, 19.572], [-20.676, -18.309, 23.481], [-18.753, -16.381, 24.869], [-18.75, -16.385, 20.948], [-20.678, -16.382, 22.216], [-18.751, -18.309, 22.222], [-20.644, -18.305, 19.581], [-20.676, -14.458, 23.48], [-18.756, -12.528, 24.869], [-18.749, -12.537, 20.946], [-20.679, -12.529, 22.213], [-18.751, -14.452, 22.219], [-20.649, -14.436, 19.582], [-20.675, -10.607, 23.48], [-18.755, -8.677, 24.867], [-18.752, -8.685, 20.947], [-20.678, -8.678, 22.21], [-18.75, -10.601, 22.215], [-20.665, -10.581, 19.57], [-16.826, -18.309, 23.481], [-14.894, -16.385, 24.867], [-14.898, -16.378, 20.949], [-16.825, -16.382, 22.219], [-14.899, -18.31, 22.212], [-16.857, -18.312, 19.59], [-16.825, -14.458, 23.482], [-14.894, -12.535, 24.868], [-14.901, -12.526, 20.949], [-16.825, -12.531, 22.218], [-14.899, -14.462, 22.216], [-16.842, -14.453, 19.578], [-16.825, -10.606, 23.482], [-14.897, -8.682, 24.869], [-14.901, -8.677, 20.948], [-16.825, -8.681, 22.217], [-14.9, -10.61, 22.22], [-16.811, -10.606, 19.574], [-12.975, -10.604, 23.48], [-11.045, -8.681, 24.866], [-11.045, -8.678, 20.951], [-12.972, -8.681, 22.217], [-11.047, -10.606, 22.21], [-12.999, -10.631, 19.586], [0.063, -0.137, 16.397], [-3.0, -1.772, 16.362], [-3.259, -5.083, 16.396], [-3.519, -8.38, 16.391], [-5.77, -0.169, 16.313], [-6.059, -3.467, 16.327], [-6.332, -6.745, 16.321], [-6.598, -10.037, 16.352], [-8.762, -1.789, 16.336], [-9.049, -5.094, 16.323], [-9.336, -8.419, 16.334], [-11.764, -3.438, 16.355], [-12.042, -6.746, 16.352], [-12.322, -10.035, 16.323], [-1.814, -0.152, 14.827], [-4.906, -1.862, 14.79], [-5.133, -5.125, 14.803], [-5.406, -8.443, 14.819], [-7.716, -0.172, 14.759], [-7.975, -3.455, 14.764], [-8.262, -6.793, 14.774], [-8.502, -10.083, 14.78], [-10.704, -1.803, 14.791], [-11.002, -5.135, 14.775], [-11.265, -8.403, 14.76], [-2.139, -3.474, 14.824], [-2.414, -6.748, 14.817], [-14.285, -10.073, 14.806], [0.043, -0.124, 13.233], [-2.976, -1.771, 13.28], [-3.25, -5.078, 13.254], [-3.525, -8.372, 13.257], [-5.751, -0.171, 13.24], [-6.032, -3.471, 13.24], [-6.299, -6.752, 13.273], [-6.566, -10.042, 13.27], [-8.784, -1.799, 13.204], [-9.055, -5.104, 13.222], [-9.326, -8.422, 13.215], [-11.794, -3.425, 13.241], [-12.08, -6.737, 13.21], [-12.356, -10.039, 13.217], [-1.1, -1.651, 10.263], [-4.127, -3.301, 10.263], [-4.402, -6.602, 10.263], [-4.677, -9.904, 10.263], [-6.878, -1.651, 10.263], [-7.153, -4.952, 10.263], [-7.428, -8.253, 10.263], [-7.703, -11.554, 10.263], [-9.904, -3.301, 10.263], [-10.179, -6.602, 10.263], [-10.454, -9.904, 10.263], [-12.93, -4.952, 10.263], [-13.205, -8.253, 10.263], [-13.48, -11.554, 10.263], [-1.926, 0.0, 8.711], [-4.952, -1.651, 8.711], [-5.227, -4.952, 8.711], [-5.502, -8.253, 8.711], [-7.703, 0.0, 8.711], [-7.978, -3.301, 8.711], [-8.253, -6.602, 8.711], [-8.528, -9.904, 8.711], [-10.729, -1.651, 8.711], [-11.004, -4.952, 8.711], [-11.279, -8.253, 8.711], [-2.201, -3.301, 8.711], [-2.476, -6.602, 8.711], [-14.306, -9.904, 8.711], [-1.1, -1.651, 7.151], [-4.127, -3.301, 7.151], [-4.402, -6.602, 7.151], [-4.677, -9.904, 7.151], [-6.878, -1.651, 7.151], [-7.153, -4.952, 7.151], [-7.428, -8.253, 7.151], [-7.703, -11.554, 7.151], [-9.904, -3.301, 7.151], [-10.179, -6.602, 7.151], [-10.454, -9.904, 7.151], [-12.93, -4.952, 7.151], [-13.205, -8.253, 7.151], [-13.48, -11.554, 7.151]]}}], "notes_on_the_results": {"notes": ["the contact's top layer has distorted, by up to 0.08 Å, as in a charge density wave that fits this cell or by the sheet's pull, while the slab's bottom was held flat, so the barriers and the step in the vacuum level include any change that this makes in the contact"]}, "run_times": ["starting structure from the learned potential PET-MAD (138 atoms): 57 s on 16 vCPUs (AMD EPYC).", "r²SCAN+rVV10 relaxation in our DFT code (138 atoms): 805 s on 60 vCPUs (AMD EPYC).", "r²SCAN+rVV10 single point in our DFT code (138 atoms): 156 s on 60 vCPUs (AMD EPYC).", "r²SCAN+rVV10 single points on the whole and its two parts in our DFT code (138 atoms): 195 s on 60 vCPUs (AMD EPYC).", "HSE06 run on the free sheet of BiOCl for its spin–orbit shifts, without the coupling, started from r²SCAN, in our DFT code (6 atoms): 737 s on 16 vCPUs (Intel Xeon).", "HSE06 run on the free sheet of BiOCl for its spin–orbit shifts, with the coupling, started from r²SCAN, in our DFT code (6 atoms): 1,462 s on 16 vCPUs (Intel Xeon)."]}